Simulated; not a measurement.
{"formula": "Ba4Nb2O9", "space_group": "P6_3/m", "property": "infrared spectrum", "method": {"name": "r²SCAN, from the harmonic vibrations at Γ and the Born charges", "program": "dft", "known_error": "In our tests of r²SCAN on 200 measured infrared and Raman lines of 41 crystals, half of the frequencies were within 1.6% and nine in ten within 7%, soft ones worst, but no intensity was compared with a measurement."}, "notes": ["By symmetry, the optical modes are 7Ag + 6E1g + 8E2g, seen in Raman spectra alone; 7Au + 8E1u, seen in infrared spectra alone; and 7Bg + 8Bu + 7E2u, seen in neither.", "The lines are at their harmonic, transverse frequencies. Stability away from Γ wasn't calculated. Only some are described one by one, mostly the strongest. Intensities are areas, averaged over directions and for a mole of the formula as it's written. A relative one has the largest as 100, and is null where symmetry forbids the line. Brackets give the direction of the field that is absorbed. Only the main shares of the kinetic energy are given. A line with no motion named may still stretch bonds.", "The remaining notes are on the crystal's structure and ground state.", "In a wide-gap oxide of Ti, V, Nb, Ta, Mo or W, the gap in r²SCAN is typically 0 to 15% below the measured edge of absorption, by our tests."], "structure": {"cell": {"a": 6.09, "c": 16.548}, "sites": [["Ba", "2a", 0, 0, 0.25], ["Ba", "2b", 0, 0, 0], ["Ba", "4f", "1/3", "2/3", 0.1352], ["Nb", "4f", "1/3", "2/3", 0.6591], ["O", "6h", 0.4731, 0.0431, 0.25], ["O", "12i", 0.1102, 0.3554, 0.6088]], "relaxed_in": "r²SCAN", "starting_structure": "a calculated one from the Materials Project"}, "values": {"infrared_active_lines": 15, "strongest_line_cm-1": 619, "its_intensity_km_per_mol": 5460, "total_intensity_km_per_mol": 13485, "highest_polar_longitudinal_frequency_cm-1": 773, "lines": [{"frequency_cm-1": 41, "symmetry": "E2g", "relative_intensity": null, "raman_active": true, "kinetic_energy": "Ba 59%, Nb 21%, O 20%"}, {"frequency_cm-1": 109, "symmetry": "E1u (⊥ c)", "relative_intensity": 13, "raman_active": false, "kinetic_energy": "Ba 57%, O 36%"}, {"frequency_cm-1": 130, "symmetry": "E1u (⊥ c)", "relative_intensity": 12, "raman_active": false, "kinetic_energy": "Ba 68%, O 28%"}, {"frequency_cm-1": 172, "symmetry": "E1u (⊥ c)", "relative_intensity": 18, "raman_active": false, "kinetic_energy": "O 76%", "motion": "bends Nb₂O₉ groups"}, {"frequency_cm-1": 294, "symmetry": "E1u (⊥ c)", "relative_intensity": 12, "raman_active": false, "kinetic_energy": "O 89%", "motion": "stretches Nb–O"}, {"frequency_cm-1": 312, "symmetry": "Au (∥ c)", "relative_intensity": 18, "raman_active": false, "kinetic_energy": "O 74%, Nb 26%", "motion": "bends Nb₂O₉ groups"}, {"frequency_cm-1": 327, "symmetry": "E1u (⊥ c)", "relative_intensity": 25, "raman_active": false, "kinetic_energy": "O 70%, Nb 29%", "motion": "bends Nb₂O₉ groups"}, {"frequency_cm-1": 501, "symmetry": "Au (∥ c)", "relative_intensity": 28, "raman_active": false, "kinetic_energy": "O 87%", "motion": "stretches Nb–O"}, {"frequency_cm-1": 619, "symmetry": "E1u (⊥ c)", "relative_intensity": 100, "raman_active": false, "kinetic_energy": "O 83%, Nb 17%", "motion": "stretches Nb–O antisymmetrically"}, {"frequency_cm-1": 793, "symmetry": "Ag", "relative_intensity": null, "raman_active": true, "kinetic_energy": "O 95%", "motion": "stretches Nb–O symmetrically"}], "all_absorbing_lines_cm-1": [78, 83, 92, 109, 130, 142, 172, 210, 294, 312, 327, 418, 501, 619, 739], "their_relative_intensities": [0, 2, 1, 13, 12, 7, 18, 0, 12, 18, 25, 2, 28, 100, 10]}, "ground_state": {"method": "r²SCAN", "program": "dft", "energy_above_hull_meV_per_atom": 0, "magnetic_order": "none"}, "notes_on_the_results": {"notes": ["The Born charges, as means over directions and each element's atoms, are 2.84 for Ba, 5.07 for Nb and −2.39 for O."]}, "run_times": {"this_property": ["r²SCAN DFPT Γ-point phonons, permittivity and Born charges with their ground state (30 atoms, 32 k-points): 12 min on 16 vCPUs (AMD EPYC)."]}}